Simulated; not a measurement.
{"formula": "MoPd12Au3", "space_group": "P4/mmm", "property": "plasma frequency and Fermi velocity", "method": {"name": "r²SCAN", "program": "The DFT code and BoltzTraP2 26.3.1", "known_error": "In our tests on 28 metals, its plasma frequencies missed the measured ones by 13% in the median and were mostly too high, most of all in the magnets Fe and FeSn, at 1.7 and 2.6 times the measured."}, "notes": ["The sums over the Fermi surface are at 300 K, without spin–orbit coupling. The plasma frequency is Drude's, unscreened. All electrons are taken to have one mean free path λ, which isn't calculated. Correlations that make electrons heavier are left out.", "These are the figures of the magnetic order that is given, and can change much with that order."], "caution": "Some of these results are doubtful; see the notes after them.", "structure": {"cell": {"a": 3.944, "c": 15.807}, "sites": [["Mo", "1a", 0, 0, 0], ["Pd", "1c", 0.5, 0.5, 0], ["Pd", "1d", 0.5, 0.5, 0.5], ["Pd", "2h", 0.5, 0.5, 0.2465], ["Pd", "4i", 0, 0.5, 0.1176], ["Pd", "4i", 0, 0.5, 0.3741], ["Au", "1b", 0, 0, 0.5], ["Au", "2g", 0, 0, 0.2479]], "relaxed_in": "r²SCAN", "starting_structure": "a calculated one from the Alexandria database"}, "values": {"plasma_frequency_eV": 3.28, "rms_fermi_velocity_1e5_m_per_s": 2.74, "resistivity_times_mean_free_path_1e-16_ohm_m2": 15.5, "lowest_plasma_frequency_eV": 2.31, "highest_plasma_frequency_eV": 3.67, "resistivity_times_mean_free_path_along_best_axis_1e-16_ohm_m2": 13.0, "resistivity_times_mean_free_path_along_worst_axis_1e-16_ohm_m2": 25.2, "spin_polarisation_of_current_percent": 2}, "ground_state": {"method": "r²SCAN", "program": "dft", "energy_above_hull_meV_per_atom": 21, "magnetic_order": "ferrimagnetic", "kind_of_order_is_decided_in_this_method": false}, "notes_on_the_results": {"notes": ["The plasma frequency is 3.67 eV in the ab plane and 2.31 along c, with a root mean square of 3.28.", "The resistivity times λ is 13.0 × 10⁻¹⁶ Ω m² in the ab plane and 25.2 along c, with a harmonic mean of 15.5.", "The mean plasma frequency is 2.35 eV for the majority spin and 2.29 eV for the minority spin, which add in squares. In these sums the two spins have 0.34 and 0.50 states per eV and atom, with root-mean-square velocities of 3.08 and 2.49 × 10⁵ m/s. With one relaxation time, the current's spin polarisation is 2%, in favour of the majority spin.", "A check of the slopes at some points suggests that the interpolation makes the plasma frequency about 4% too low.", "The remaining notes are on the crystal's structure and ground state.", "The magnetic order is undecided, since the lowest states are too close to rank with confidence. DFT often gives a metal weak moments that the real one lacks, so this one's may not be real."]}, "run_times": {"this_property": ["r²SCAN single point with band energies, 76 runs (16 atoms, 1,152 k-points, spin-polarised): from 54 s (bands at 160 k-points) to 4.0 min (bands at 264 k-points) on 16 vCPUs, summing to 2.8 h.", "BoltzTraP2, band interpolation and Boltzmann transport, 5 runs (16 atoms): from 5 s (37 bands, 44 irreducible k-points) to 28 s (38 bands, 1,356 irreducible k-points) on 4 vCPUs (AMD EPYC), summing to 62 s.", "BoltzTraP2, band interpolation and Boltzmann transport, 2 runs (16 atoms): 87 s (37 bands, 3,750 irreducible k-points) and 9.2 min (38 bands, 10,008 irreducible k-points) on 32 vCPUs (AMD EPYC).", "Together these used 50 vCPU-hours."]}}